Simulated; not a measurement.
{"formula": "Cu3ScO6", "space_group": "Cmmm", "property": "orbital make-up of the electronic states", "method": {"name": "r²SCAN, with Löwdin's projections of the states", "program": "our DFT code", "known_error": "In our tests on 61 crystals, our DFT code and VASP agreed within 0.05 eV on a centre and 1 point on a share nine times in ten, but another choice of orbitals often changes a share by 10 to 60% of itself, and typically moves a centre by 0.1 eV, or by 0.3 for an early metal's d and 0.7 for a metal's p."}, "notes": ["Our DFT code projects the states on free atoms' orbitals, made orthogonal by Löwdin's method, and our own script averages over energy, so counts and shares are approximate.", "A shell's centre is the mean energy of the middle 80% of its filled states, over all its element's atoms, and its marks are the means around their 10% and 90% points. Its count includes its share of the bonds, so a formally empty shell has one too.", "What a shell has below the lowest energy that is counted, as in the 2s bands of N, O and F, is left out, so its count can be short.", "Energies are from the valence-band top, and states are counted down to −12 eV. A shell may have gaps between its marks, so its centre is a mean and needn't be a level. Weight in a distant band can pull a mark far out, and the centre too.", "The shares of the highest filled and the lowest empty state are means over any states that are degenerate with them. Those within 0.3 eV can differ, since a flatter band nearby can outweigh that state.", "The rest of the states lies in shells that aren't named, such as most elements' outer s, or in no orbital, as between the atoms. Most metals' empty p shells aren't projected on, so their neighbours' counts and shares take in part of that weight.", "The d shell of Sc is wide enough to take in part of the neighbours' states, so its weight in the filled states can be too high.", "The remaining notes are on the crystal's structure and ground state.", "r²SCAN can choose the wrong magnetic order, or give one to a crystal that really has none."], "caution": "The crystal's structure or ground state is in some doubt; see the notes after the results.", "values": {"filled_shells": {"Cu 3d": {"electrons_per_atom": 8.9, "centre_eV": -3.69, "lower_mark_eV": -5.9, "upper_mark_eV": -1.7}, "Sc 3d": {"electrons_per_atom": 1.1, "centre_eV": -3.26, "lower_mark_eV": -5.9, "upper_mark_eV": -1.2}, "O 2p": {"electrons_per_atom": 5.0, "centre_eV": -3.32, "lower_mark_eV": -6.1, "upper_mark_eV": -0.9}}, "shares_within_0.3_eV_of_the_valence_band_top_percent": {"O 2p": 69, "Cu 3d": 26, "Sc 3d": 1, "the rest": 4}, "shares_within_0.3_eV_of_the_conduction_band_bottom_percent": {"Cu 3d": 47, "O 2p": 46, "Sc 3d": 2, "the rest": 5}, "shares_of_the_highest_filled_state_percent": {"O 2p": 70, "Cu 3d": 25, "Sc 3d": 1, "the rest": 3}, "shares_of_the_lowest_empty_state_percent": {"Cu 3d": 48, "O 2p": 46, "Sc 3d": 1, "the rest": 6}}, "structure": {"cell": {"a": 6.753, "b": 9.57, "c": 3.137}, "sites": [["Cu", "2a", 0, 0, 0], ["Cu", "4f", 0.25, 0.25, 0.5], ["Sc", "2b", 0.5, 0, 0], ["O", "4j", 0, 0.3525, 0.5], ["O", "8p", 0.1984, 0.1263, 0]], "relaxed_in": "r²SCAN", "starting_structure": "a calculated one from the Alexandria database"}, "ground_state": {"method": "r²SCAN", "program": "our DFT code", "energy_above_hull_meV_per_atom": 51, "magnetic_order": "antiferromagnetic"}, "notes_on_the_results": {"notes": ["The remaining notes are on the crystal's structure and ground state.", "Without a U, the gap in r²SCAN of a compound with moments on an open d shell can be several times too narrow."]}, "run_times": {"this_property": ["Our DFT code, r²SCAN single point with density of states (20 atoms, 7×7×7 k-mesh, 12×12×12 k-mesh for the density of states, spin-polarised): 79 s on 16 vCPUs (AMD EPYC)."]}}